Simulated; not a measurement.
{"reaction": "Hf(NMe2)3(iPr-amd) → Hf(NMe2)3 + iPr-amd", "what": "Loss of iPr-amd from (N,N'-diisopropylacetamidinato)tris(dimethylamido)hafnium as a radical, in the gas", "ligands": {"NMe2": "dimethylamido", "iPr-amd": "N,N'-diisopropylacetamidinato"}, "about": "Each species is calculated as one uncharged molecule in vacuum, in its lowest form found, whatever its form in a real solid, liquid or vapour. Molecules are chosen to fill series, and some have never been made.", "series": ["Loss of iPr-amd from M(NMe2)3(iPr-amd) as a radical, in the gas", "Loss of X from Hf(NMe2)3X as a radical, in the gas"], "method": {"program": "The DFT code, in Gaussian basis sets, with all electrons and scalar relativity (X2C).", "structures": "Shapes, conformers and spins were searched with the learned potential OrbMol-v2. The lowest few of each spin were then relaxed in PBE0-D3(BJ), which also gave the harmonic vibrations. That used x2c-TZVPPall on C and H, and the energies' basis on other atoms.", "energies": "Single points on those structures, each with a search for lower electronic states, in x2c-TZVPPall (quadruple zeta from K on) with added diffuse functions, and with no counterpoise correction. Open shells are unrestricted, and so is a singlet where that lowers it. Each species has the spin that is lowest in ωB97M-V, which is the main method. ωB97M(2) is a double hybrid. Its second-order term can fail badly for a partly filled d shell, above all in the first row.", "thermal_terms": "An ideal gas at 1 bar, of rigid rotors with PBE0-D3(BJ)'s unscaled harmonic vibrations. The entropy of modes under about 100 cm⁻¹ is damped by Grimme's formula. Only one conformer counts, so entropies and free energies of floppy molecules are rough. All the methods share these terms, and the spin–orbit shift.", "charges_and_bond_orders": "Intrinsic charges and spin populations come from the DFT code's own form of intrinsic atomic orbitals, and bond orders are Wiberg–Mayer indices in similar orbitals.", "spin_orbit_coupling": "Its shift is that of self-consistent two-component PBE0, in a triple-zeta basis with spin–orbit core potentials on heavy atoms. A light degenerate radical has its first-order lowering instead, and a free F, Cl or Br atom has its hydride's shift plus that lowering (an atom's from the DFT code's built-in PBE atom)."}, "check_against_measurements": "This reaction counts as unchecked, as the check had too few cases like it. On 30 measured transition metals' bond enthalpies (nearly all to F, Cl or methyl, and none of them to Zr or Hf), ωB97M-V is off by a mean of 18 kJ/mol (4.8%), and passes the marks that were set beforehand.", "check_of_the_search": "Of 139 random reactions that were searched again, with 2.5 times the effort and other random starts, 0 of 263 species and 2 of 32 saddles came out over 4 kJ/mol lower. The largest fall in a barrier was 41 kJ/mol (13%). The reaction enthalpies moved by a mean of 0.1 kJ/mol (0.04%). That leaves out 1 whose repeat hadn't ended.", "products_less_reactants": {"enthalpy_at_298_K_kJ_per_mol": {"ωB97M-V": 488.9, "PBE0-D3(BJ)": 461.6, "r²SCAN-D4": 446.9, "ωB97M(2)": 491.5}, "agreement": "The 4 values agree on its sign. They span 45 kJ/mol, or 9% of ωB97M-V's.", "its_parts_kJ_per_mol": {"ωB97M-V electronic energy": 497.7, "spin–orbit shift": -0.1, "PBE0-D3(BJ) zero-point energy": -9.7, "heating to 298 K": 0.9}, "PBE0-D3(BJ)_entropy_at_298_K_J_per_mol_K": 226, "ωB97M-V_Gibbs_energy_at_1_bar_kJ_per_mol": {"298 K": 421, "500 K": 375, "700 K": 329}, "D3(BJ)_dispersion's_part_of_PBE0's_value_kJ_per_mol": 47.3}, "the_broken_bond_in_PBE0-D3(BJ)": {"ligand": "iPr-amd", "binds": "by 2 of its 2 possible donor atoms", "distances_Å": {"Hf–N": [2.206, 2.306]}, "sum_of_those_bonds'_orders": 0.96, "ligand's_intrinsic_charge_e": -0.34, "ligand's_Bader_charge_e": -0.67, "electronic_energy_to_part_the_unrelaxed_fragments_kJ_per_mol": 540, "their_relaxation_afterwards_kJ_per_mol": {"the rest": -41, "the ligand": -30}}, "ceilings_on_the_rate": {"method": "A rough ceiling, as no path was searched: the equilibrium constant, times the rate at which the two products would rejoin if every collision of hard spheres 5 Å across did so, and at most kT/h. A barrier to rejoining, a change of spin or the need to line up makes the real rate lower, perhaps by powers of ten. It's the forward rate alone, in the high-pressure limit, so a small molecule at a reactor's pressure can be far slower, and a surface far faster. The rates aren't checked against measurements, and an error of 10 kJ/mol changes one 8-fold at 300 °C. The methods share their entropies, whose error can be tenfold too, and isn't in the spread.", "200 °C": {"log10_of_the_rate_per_s": {"ωB97M-V": -32.5, "PBE0-D3(BJ)": -29.5, "r²SCAN-D4": -27.8, "ωB97M(2)": -32.8}, "spread_across_methods_in_powers_of_ten": 4.9, "in_ωB97M-V": {"set_by": "the products' parting", "ΔH_kJ_per_mol": 487, "log10_of_the_prefactor_of_exp(−ΔH/RT)_per_s": 21.3}}, "300 °C": {"log10_of_the_rate_per_s": {"ωB97M-V": -23.1, "PBE0-D3(BJ)": -20.6, "r²SCAN-D4": -19.3, "ωB97M(2)": -23.3}, "spread_across_methods_in_powers_of_ten": 4.1, "in_ωB97M-V": {"set_by": "the products' parting", "ΔH_kJ_per_mol": 486, "log10_of_the_prefactor_of_exp(−ΔH/RT)_per_s": 21.2}}, "400 °C": {"log10_of_the_rate_per_s": {"ωB97M-V": -16.5, "PBE0-D3(BJ)": -14.4, "r²SCAN-D4": -13.2, "ωB97M(2)": -16.7}, "spread_across_methods_in_powers_of_ten": 3.5, "in_ωB97M-V": {"set_by": "the products' parting", "ΔH_kJ_per_mol": 484, "log10_of_the_prefactor_of_exp(−ΔH/RT)_per_s": 21.1}}}, "species": [{"species": "Hf(NMe2)3(iPr-amd)", "name": "(N,N'-diisopropylacetamidinato)tris(dimethylamido)hafnium", "formula": "C14H35HfN5", "spin": "singlet", "starts_relaxed": {"by the learned potential": 48, "by DFT, until clearly higher": 2}, "in_PBE0-D3(BJ)": {"bonds_to_the_centre": [{"ligand": "NMe2", "count": 1, "distances_Å": {"Hf–N": 2.073}, "bond_order": 0.87, "relaxed_force_constant_N_per_m": 265, "ligand's_intrinsic_charge_e": -0.39}, {"ligand": "NMe2", "count": 2, "distances_Å": {"Hf–N": 2.031}, "bond_order": 0.97, "relaxed_force_constant_N_per_m": 293, "ligand's_intrinsic_charge_e": -0.33}, {"ligand": "iPr-amd", "count": 1, "binds": "by 2 of its 2 possible donor atoms", "distances_Å": {"Hf–N": [2.206, 2.306]}, "sum_of_those_bonds'_orders": 0.96, "ligand's_intrinsic_charge_e": -0.34}], "angles_degrees": {"N–Hf–N": [58, 96, 97, 98, 116, 119, 121, 156]}, "centre's_charge_e": {"intrinsic": 1.39, "Bader": 2.5}, "dipole_moment_D": 3.07, "highest_filled_level_eV": -5.35, "orbital_gap_eV": 4.98, "zero_point_energy_kJ_per_mol": 1281.9, "entropy_at_298_K_J_per_mol_K": 775, "strongest_harmonic_infrared_bands_[cm⁻¹,km/mol]": [[990, 331], [1592, 421], [2944, 306], [2956, 370], [2985, 258]], "atoms_Å": "Hf 0.000 0.000 0.000; C 0.843 -2.828 -0.969; N 0.329 -1.539 -1.350; C 0.010 -1.517 -2.754; H 0.110 -3.638 -1.119; H 1.136 -2.836 0.084; H 1.732 -3.099 -1.561; H 0.889 -1.762 -3.371; H -0.344 -0.530 -3.055; H -0.771 -2.250 -3.019; C 1.111 2.095 -2.052; N 0.002 1.527 -1.339; C -1.263 2.081 -1.742; H 1.185 3.182 -1.897; H 1.032 1.928 -3.137; H 2.053 1.653 -1.718; H -2.087 1.624 -1.181; H -1.316 3.166 -1.562; H -1.465 1.919 -2.812; C 1.811 -0.387 2.475; N 1.732 -0.253 1.045; C 3.014 -0.444 0.418; H 2.175 -1.382 2.773; H 0.831 -0.238 2.935; H 2.497 0.350 2.920; H 2.922 -0.412 -0.670; H 3.737 0.328 0.720; H 3.455 -1.419 0.679; C -2.060 -3.087 1.602; C -2.714 -1.945 0.834; C -2.996 -2.345 -0.604; N -1.885 -0.760 0.859; C -2.037 0.211 1.764; C -3.146 0.212 2.772; N -1.111 1.139 1.668; C -1.109 2.373 2.419; C -2.155 3.348 1.890; C 0.277 2.990 2.338; H -2.695 -3.976 1.604; H -1.864 -2.803 2.639; H -1.106 -3.350 1.140; H -3.676 -1.722 1.310; H -2.059 -2.552 -1.123; H -3.504 -1.540 -1.136; H -3.624 -3.237 -0.643; H -3.030 1.019 3.490; H -4.109 0.330 2.272; H -3.172 -0.736 3.310; H -1.326 2.174 3.478; H -3.161 2.927 1.944; H -1.945 3.584 0.845; H -2.145 4.279 2.462; H 1.031 2.315 2.743; H 0.316 3.929 2.892; H 0.532 3.191 1.295"}}, {"species": "Hf(NMe2)3", "name": "tris(dimethylamido)hafnium", "formula": "C6H18HfN3", "spin": "doublet", "⟨S²⟩_in_ωB97M-V": 0.752, "starts_relaxed": {"by the learned potential": 32, "by DFT, until clearly higher": 1}, "in_PBE0-D3(BJ)": {"bonds_to_the_centre": [{"ligand": "NMe2", "count": 3, "distances_Å": {"Hf–N": 2.024}, "bond_order": 1.01, "relaxed_force_constant_N_per_m": 302, "ligand's_intrinsic_charge_e": -0.33}], "angles_degrees": {"N–Hf–N": [120]}, "centre's_charge_e": {"intrinsic": 0.98, "Bader": 1.86}, "centre's_intrinsic_spin_population": 1.04, "dipole_moment_D": 0.32, "highest_filled_level_eV": -4.0, "orbital_gap_eV": 3.04, "zero_point_energy_kJ_per_mol": 639.5, "entropy_at_298_K_J_per_mol_K": 534, "strongest_harmonic_infrared_bands_[cm⁻¹,km/mol]": [[984, 354], [1293, 151], [2971, 678], [3010, 225], [3069, 131]], "atoms_Å": "Hf 0.000 0.000 0.000; C 2.575 1.302 -0.858; N 1.780 0.101 -0.957; C 2.414 -0.897 -1.779; H 2.723 1.781 -1.837; H 3.569 1.097 -0.437; H 2.100 2.036 -0.198; H 3.382 -1.215 -1.366; H 2.600 -0.523 -2.796; H 1.783 -1.784 -1.875; C -2.120 1.656 1.350; N -0.992 1.705 0.450; C -0.739 3.041 -0.024; H -1.969 2.306 2.224; H -3.052 1.972 0.860; H -2.275 0.643 1.735; H 0.094 3.054 -0.732; H -1.612 3.456 -0.546; H -0.493 3.728 0.798; C -0.179 -3.003 0.102; N -0.945 -1.782 0.170; C -2.350 -2.036 0.350; H 0.892 -2.793 0.006; H -0.301 -3.609 1.011; H -0.474 -3.627 -0.754; H -2.553 -2.567 1.292; H -2.920 -1.104 0.363; H -2.756 -2.652 -0.465"}}, {"species": "iPr-amd", "name": "the neutral radical of the N,N'-diisopropylacetamidinato ligand", "formula": "C8H17N2", "smiles": "CC([N]C(C)C)=NC(C)C", "spin": "doublet", "⟨S²⟩_in_ωB97M-V": 0.785}], "run_times": ["search over shapes, conformers and spins, with the learned potential OrbMol-v2, 3 runs (27 to 55 atoms): 97 to 814 s each on 4 vCPUs (AMD EPYC).", "PBE0-D3(BJ) relaxations and vibrations, in the DFT code (55 atoms): 1,475 s on 32 vCPUs (AMD EPYC).", "single points in four functionals, with PBE0's charges and bond orders, in the DFT code (55 atoms): 505 s on 32 vCPUs (AMD EPYC).", "PBE0-D3(BJ) relaxations and vibrations, in the DFT code (28 atoms): 367 s on 16 vCPUs (AMD EPYC).", "single points in four functionals, with PBE0's charges and bond orders, in the DFT code (28 atoms): 234 s on 16 vCPUs (AMD EPYC).", "PBE0-D3(BJ) relaxations and vibrations, in the DFT code (27 atoms): 157 s on 8 vCPUs (AMD EPYC).", "single points in four functionals, with PBE0's charges and bond orders, in the DFT code (27 atoms): 99 s on 8 vCPUs (AMD EPYC).", "PBE0 single points without and with spin–orbit coupling, in the DFT code (55 atoms): 78 s on 16 vCPUs (AMD EPYC).", "PBE0 single points without and with spin–orbit coupling, in the DFT code, 2 runs (27 to 28 atoms): 122 to 185 s each on 8 vCPUs (AMD EPYC).", "PBE0-D3(BJ) single points of the two unrelaxed fragments, in the DFT code (28 atoms): 40 s on 16 vCPUs (AMD EPYC)."]}